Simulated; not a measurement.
{"formula": "PdTe2", "space_group": "Cmc2_1", "property": "band gap", "method": {"name": "HSE06, without phonons or spin–orbit coupling, but for the values that name the coupling", "program": "dft", "known_error": "In our tests HSE06 closed several narrow gaps, of up to 0.3 eV, and an optical one of 0.75 eV. A zero can also be false where the real crystal has a lower symmetry."}, "notes": ["The calculation keeps the crystal's symmetry, so it could miss a gap that needs orbitals or charges to order, or atoms to pair."], "caution": "The crystal's structure or ground state is in some doubt; see the notes after the results.", "values": {"band_gap_eV": 0.0, "band_gap_with_spin_orbit_eV": 0.0}, "measured": ["Measured on PdTe2 (C6, P-3m1): band gap 0 eV (a metal, no gap).", "Measured on Te2Pd (P-3m1): band gap 0 eV (a metal, no gap)."], "structure": {"cell": {"a": 4.011, "b": 6.955, "c": 11.019}, "sites": [["Pd", "4a", 0, 0.1643, 0], ["Te", "4a", 0, 0.1691, 0.3747], ["Te", "4a", 0, 0.5024, 0.6256]], "relaxed_in": "r²SCAN+rVV10", "starting_structure": "a calculated one from the Open Quantum Materials Database"}, "ground_state": {"method": "r²SCAN+rVV10", "program": "dft", "energy_above_hull_meV_per_atom": 33, "band_gap_eV": 0.0, "band_gap_with_spin_orbit_eV": 0.0, "magnetic_order": "none"}, "notes_on_the_results": {"notes": ["When HSE06 is made self-consistent with spin–orbit coupling, there is still no gap.", "The remaining notes are on the crystal's structure and ground state.", "The crystal's relaxation moved far from the starting structure.", "The crystal's structure is within 0.1 Å of space group P6_3mc.", "The crystal lies 33 meV per atom above another structure of this formula, a measured one (COD 2004955) in space group P-3m1."]}, "run_times": {"this_property": ["HSE06 single point with band energies (6 atoms, 96 k-points, bands at 5 k-points): 31 s on 16 vCPUs (AMD EPYC).", "HSE06 single point (6 atoms, 96 k-points): 19 s on 16 vCPUs (AMD EPYC).", "r²SCAN+SOC single point with band energies (6 atoms, 192 k-points, with a search for the band edges over many further k-points): 24 s on 16 vCPUs (AMD EPYC).", "HSE06+SOC single point with band energies (6 atoms, 96 k-points, bands at 2 k-points): 4.8 min on 16 vCPUs (AMD EPYC).", "r²SCAN single point, 2 runs (6 atoms): 9 s (60 k-points) and 25 s (576 k-points) on 4 vCPUs (AMD EPYC).", "r²SCAN single point with band energies (6 atoms, 300 k-points, bands at 264 k-points): 12 s on 16 vCPUs (AMD EPYC).", "Together these used 1.7 vCPU-hours."]}}